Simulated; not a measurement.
{"formula": "Sr2CaO3", "space_group": "P-3m1", "property": "point defect", "of": {"defect": "Sr on Ca's site"}, "method": {"name": "r²SCAN supercell at one k-point, searched from several starting structures in PBEsol, corrected for its size, and set against HSE06's band edges", "program": "VASP 6.6.1, with our DFT code for the band edges and the permittivity, and pydefect 0.10.1 for the correction"}, "notes": ["Charges from +2 to −2 were calculated, in a supercell of 54 atoms whose images lie 10.7 Å apart. There, at one mean-value k-point, away from Γ, VASP relaxed 16 defect structures with PBEsol, and then, with r²SCAN, the best at each charge that the defect held. A relaxation stops, often at its first step in the second functional, once it is predicted to gain under 4 meV more in the first or 8 meV in the second, and that gain is counted. One that runs out of steps may have up to 50 meV left. The size correction (after Kumagai and Oba) uses a static permittivity of 16.2 to 16.4 by axis.", "An electron that might trap itself beside it wasn't sought. Only the nearest neighbours are listed, so longer bonds may be left out. HSE06 often makes so wide a gap too narrow, by a few tenths of an eV or, in the widest, by over 2 eV, so levels may lie further from one edge or both than is given, and one just inside the true gap may be missed. The edges' error also passes into the formation energies of charged states, and of those with a shallow or localised carrier.", "The remaining notes are on the crystal's structure and ground state.", "The gap in r²SCAN is typically 20 to 30% too narrow, by our tests."], "caution": "Some of these results are doubtful; see the notes after them.", "structure": {"cell": {"a": 3.561, "c": 8.746}, "sites": [["Sr", "2d", "1/3", "2/3", 0.327], ["Ca", "1a", 0, 0, 0], ["O", "1b", 0, 0, 0.5], ["O", "2d", "1/3", "2/3", 0.8459]], "relaxed_in": "r²SCAN", "starting_structure": "a calculated one from the Open Quantum Materials Database"}, "values": {"host_band_gap_eV": 4.87, "stable_charges": [0], "transition_levels": [], "formation_energy_with_fermi_level_at_valence_band_top_eV": {"0": -0.03}, "formation_energy_with_fermi_level_in_mid_gap_eV": -0.03, "growth_for_these_energies": {"favours_the_defect": "most", "chemical_potentials_from_elements_at_0_K_eV": {"Sr": 0.0, "Ca": -0.49}, "in_equilibrium_with": ["the phases into which the crystal would decompose, in its place", "solid CaO from the Materials Project", "solid SrO from the Materials Project"]}}, "ground_state": {"method": "r²SCAN", "program": "our DFT code", "energy_above_hull_meV_per_atom": 25, "magnetic_order": "none"}, "notes_on_the_results": {"notes": ["Aligned by the mean electrostatic potential, HSE06's valence-band top lies 0.74 eV below r²SCAN's, and its conduction-band bottom 0.32 eV above r²SCAN's, whose gap is 3.81 eV with the supercell's settings. Unless it is said below, a deep level stays put while those edges move, so its depth changes by that edge's shift.", "At a charge of 0, it has 6 O at 2.53 Å, where Ca had 6 O at 2.46 Å. At a charge of +1 the defect has the localised hole. 76% of its orbital is on one O. The O's 2 bonds to Ca, of 2.47 Å, lengthen by 0.10 Å, and its 4 bonds to Sr, of 2.49 to 2.57 Å, lengthen by between 0.07 and 0.16 Å.", "These energies put the crystal 25 meV per atom above its competing phases of other formulas, which is within the functional's error, so it is taken as level with them, which narrows the chemical potentials' range or fixes them.", "The following capture's numbers are only for information, and aren't settled, since the energy of one of its two charges isn't. At a charge of +1 the defect can capture an electron from the conduction-band bottom, which frees 4.48 eV. The atoms then move, by 2.4 amu^½ Å in mass-weighted distance, and give 1.22 eV to phonons, so the emission peaks at 3.27 eV. Of that relaxation, 0.47 eV is the correction for the cell's size, mostly for the ions' polarisation beyond it. The motion and its forces are only those within the cell. By the forces that set off that motion, the phonons' mean energy is 44 meV, and so the Huang–Rhys factor is 28. That makes the band 0.54 eV wide at half its height in the cold, and 0.66 eV at 300 K. The two states' parabolas cross 2.2 eV up, which is the classical barrier to capture without light. Any error in HSE06's gap passes into these energies.", "A hole traps itself beside it by 0.39 eV, and in the perfect crystal by 0.35 eV, so the defect hardly binds it, and the energy and levels at a charge of +1 aren't counted.", "These numbers aren't settled, and are only for information. With the Fermi level at the valence-band top, the formation energy came out at 1.04 eV at a charge of +2 and −0.42 eV at +1. A localised carrier's energy is from an orbital of the distorted cell without it, and moves with its band edge from r²SCAN to HSE06. Counted from the valence-band top, the runs put the level (+1/0) at 0.39 eV.", "O₂ is taken as no richer than at 1000 K and 1 bar, and all else is at 0 K. When neutral it costs about nothing, so it mixes freely with the host."], "on_the_method": {"known_error": "This sort of defect wasn't checked systematically, but donors' levels deeper than 0.1 eV were 0.4 eV from measured ones on average, and anion vacancies' 0.6 eV; formation energies were 0.5 eV off for Schottky and Frenkel pairs, nearly all in halides, and a like calculation of neutral oxygen vacancies was 0.8 eV off."}}, "run_times": {"this_property": ["Our DFT code, r²SCAN single point (6 atoms, 144 k-points): 5 s on 4 vCPUs (AMD EPYC).", "Our DFT code, HSE06 single point with band energies (6 atoms, 81 k-points, bands at 1 k-point): 13 s on 16 vCPUs (AMD EPYC).", "Our DFT code, r²SCAN single point with band energies (6 atoms, 243 k-points, bands at 4 k-points): 5 s on 4 vCPUs (AMD EPYC).", "Our DFT code, r²SCAN DFPT Γ-point phonons, permittivity and Born charges with their ground state (6 atoms, 144 k-points, further k-points of its own for the field's response): 26 s on 4 vCPUs (AMD EPYC).", "pydefect, finite-size charge corrections, 15 runs: 2 to 3 s each on 4 vCPUs (AMD EPYC), summing to 31 s.", "Its runs, timed or not, include those on the perfect crystal, and any on an element, but not those behind its hull of competing phases."]}}